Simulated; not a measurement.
{"formula": "KNa2YSi6O15", "space_group": "Imma", "property": "point defect", "of": {"defect": "K vacancy"}, "method": {"name": "r²SCAN supercell at one k-point, searched from several starting structures in PBEsol, corrected for its size, and set against HSE06's band edges", "program": "VASP 6.6.1, with our DFT code for the band edges and the permittivity, and pydefect 0.10.1 for the correction", "known_error": "This sort of defect wasn't checked systematically, but donors' levels deeper than 0.1 eV were 0.4 eV from measured ones on average, and anion vacancies' 0.6 eV, and localised holes were up to 0.8 eV too deep; formation energies were 0.5 eV off for Schottky and Frenkel pairs, nearly all in halides, and a like calculation of neutral oxygen vacancies was 0.8 eV off."}, "notes": ["Charges from +1 to −1 were calculated, in a supercell of 100 atoms whose images lie 10.1 Å apart. There, at one mean-value k-point, away from Γ, VASP relaxed seven defect structures with PBEsol, and then, with r²SCAN, the best at each charge that the defect held. A relaxation stops, often at its first step in the second functional, once it is predicted to gain under 4 meV more in the first or 8 meV in the second, and that gain is counted. One that runs out of steps may have up to 50 meV left. The size correction (after Kumagai and Oba) uses a static permittivity of 5.8 to 7.6 by axis.", "The remaining notes are on the crystal's structure and ground state.", "The gap in r²SCAN is typically 20 to 30% too narrow, by our tests."], "caution": "Some of these results are doubtful; see the notes after them.", "structure": {"cell": {"a": 8.567, "b": 14.973, "c": 10.611}, "sites": [["K", "4e", 0, 0.25, 0.1803], ["Na", "8g", 0.25, 0.508, 0.25], ["Y", "4a", 0, 0, 0], ["Si", "8h", 0, 0.15, 0.7154], ["Si", "16j", 0.1722, 0.1456, 0.4686], ["O", "4e", 0, 0.25, 0.7749], ["O", "8h", 0, 0.0724, 0.8163], ["O", "8h", 0, 0.1202, 0.408], ["O", "8i", 0.2043, 0.25, 0.429], ["O", "16j", 0.1526, 0.1391, 0.6218], ["O", "16j", 0.1906, 0.0862, 0.0847]], "relaxed_in": "r²SCAN", "starting_structure": "a calculated one from the Materials Project"}, "values": {"host_band_gap_eV": 6.71, "stable_charges": [0, -1], "further_charges_may_be_stable": true, "transition_levels": [{"charges": "0/-1", "above_valence_band_eV": 1.82, "below_conduction_band_eV": 4.88, "kind": "hole localised at the defect"}], "formation_energy_with_fermi_level_at_valence_band_top_eV": {"0": 1.7, "-1": 3.52}, "formation_energy_with_fermi_level_in_mid_gap_eV": 0.17, "growth_for_these_energies": {"favours_the_defect": "most", "chemical_potentials_from_elements_at_0_K_eV": {"K": -3.37}, "in_equilibrium_with": ["O₂ gas at 1000 K and 1 bar", "solid Na₃YSi₆O₁₅ from the Materials Project", "solid SiO₂ from the Materials Project", "solid Y₂Si₂O₇ from the Materials Project"]}, "opposite_growth": {"chemical_potentials_from_elements_at_0_K_eV": {"K": -0.8}, "in_equilibrium_with": ["elemental Si", "solid Na₂SiO₃ from the Materials Project", "solid KNaSi₂O₅ from the Materials Project", "solid K₃YSi₂O₇ (structure by analogy)"], "adds_to_formation_energy_eV": 2.57}, "unpaired_electrons": {"0": 1, "-1": 0}, "capture_of_a_carrier": {"charge_before": 0, "captures": "electron", "zero_phonon_line_eV": 4.88, "relaxation_energy_eV": 1.55, "mean_phonon_energy_meV": 79, "huang_rhys_factor": 19.5, "classical_barrier_to_nonradiative_capture_eV": 1.8, "emission_peak_if_radiative_eV": 3.34, "emission_width_at_300_K_eV": 0.87}}, "ground_state": {"method": "r²SCAN", "program": "our DFT code", "energy_above_hull_meV_per_atom": 0, "magnetic_order": "none"}, "notes_on_the_results": {"notes": ["Aligned by the mean electrostatic potential, HSE06's valence-band top lies 0.84 eV below r²SCAN's, and its conduction-band bottom 0.28 eV above r²SCAN's, whose gap is 5.60 eV with the supercell's settings. Unless it is said below, a deep level stays put while those edges move, so its depth changes by that edge's shift.", "At the level (0/−1) the hole is localised on a single O (one with 1 Na, 1 Si and 1 Y neighbours). Its energy is taken from the orbital that it empties, in the distorted cell with that orbital filled, since r²SCAN would spread it out, and moves with the valence-band top from r²SCAN to HSE06. It isn't known whether the defect can turn positive, since no starting structure put a second hole into the first one's distortion.", "At a charge of −1, its 10 nearest O (at first 2.79 to 3.17 Å away) move about 0.05 Å outwards. At a charge of 0 the defect has the localised hole. 83% of its orbital is on one O, with 7% on another O nearby. The first O's bond to Si, of 1.57 Å, lengthens by 0.09 Å, its bond to Y, of 2.24 Å, lengthens by 0.24 Å, and its bond to Na, of 2.27 Å, lengthens by 0.13 Å.", "At a charge of 0 the defect can capture an electron from the conduction-band bottom, which frees 4.88 eV. The atoms then move, by 3.3 amu^½ Å in mass-weighted distance, and give 1.55 eV to phonons, so the emission peaks at 3.34 eV. Of that relaxation, 0.43 eV is the correction for the cell's size, mostly for the ions' polarisation beyond it. The motion and its forces are only those within the cell. By the forces that set off that motion, the phonons' mean energy is 79 meV, and so the Huang–Rhys factor is 19. That makes the band 0.83 eV wide at half its height in the cold, and 0.87 eV at 300 K. The two states' parabolas cross 1.8 eV up, which is the classical barrier to capture without light. Any error in HSE06's gap passes into these energies. Stiff modes rule the phonons' mean energy, so the Huang–Rhys factor is a lower bound. In our tests in GaN, this method's emission peaks were 0.15 to 0.9 eV too low.", "These further numbers aren't settled. A state at a charge of +1 isn't counted, since this method can't put a further, loosely held hole on the same footing as the trapped first one. If it is counted, then by r²SCAN's own states, at +1, 0 and −1, without the trapped one, (+1/−1) lies 0.48 eV above the valence-band top. A carrier in a wide orbital is counted from its band edge there, and moves with it from r²SCAN to HSE06. The energy of so spread a hole depends on the cell. At its one k-point, the perfect crystal's highest filled level lies 0.03 eV below the valence-band top.", "With the Fermi level at the valence-band top, Na on K's site and a distant vacancy of Na together cost 0.6 eV less, so there this vacancy may turn into such a pair. By this method a hole also traps itself in the perfect crystal, by 1.08 eV, so no more than the rest of its depth binds it to the defect.", "O₂ is taken as no richer than at 1000 K and 1 bar, and all else is at 0 K. With the Fermi level less than 3.19 eV below the conduction-band bottom its energy is below zero, so it would form until it had pushed the Fermi level back.", "HSE06 often makes so wide a gap too narrow, by a few tenths of an eV or, in the widest, by over 2 eV, so levels may lie further from one edge or both than is given, and one just inside the true gap may be missed. The edges' error also passes into the formation energies of charged states, and of those with a shallow or localised carrier."]}, "run_times": {"this_property": ["Our DFT code, r²SCAN single point (50 atoms, 16 k-points): 23 s on 4 vCPUs (AMD EPYC).", "Our DFT code, HSE06 single point with band energies (50 atoms, 16 k-points, bands at 2 k-points): 3.1 min on 32 vCPUs (AMD EPYC).", "Our DFT code, r²SCAN single point with band energies (50 atoms, 36 k-points, bands at 4 k-points): 26 s on 16 vCPUs (AMD EPYC).", "Our DFT code, r²SCAN DFPT Γ-point phonons, permittivity and Born charges with their ground state (50 atoms, 16 k-points, further k-points of its own for the field's response): 2.2 min on 16 vCPUs (AMD EPYC).", "pydefect, finite-size charge corrections, 16 runs: 2 to 4 s each on 4 vCPUs, summing to 45 s.", "Its runs, timed or not, include those on the perfect crystal, and any on an element, but not those behind its hull of competing phases."]}}